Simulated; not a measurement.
{"formula": "SrFe2F6", "space_group": "C2/m", "property": "band gap", "method": {"name": "HSE06, without phonons or spin–orbit coupling", "program": "dft", "known_error": "In our tests on 44 magnetic insulators of 3d metals, HSE06 missed the measured gap, mostly an edge of absorption, by 0.7 eV on average, and was usually too wide."}, "notes": ["Whether the gap is direct is judged in the zone of the magnetic cell, which is twice as large as the crystal's primitive cell and folds its bands.", "Excitations within a partly filled d shell can absorb light far below this gap.", "The remaining notes are on the crystal's structure and ground state.", "r²SCAN+U can choose the wrong magnetic order, or give one to a crystal that really has none."], "values": {"band_gap_eV": 3.61, "gap_type": "indirect, but nearly direct", "least_direct_gap_eV": 3.62, "sizes_of_the_largest_moments_within_atomic_spheres_μB": {"Fe": 3.42}}, "structure": {"cell": {"a": 10.502, "b": 4.144, "c": 7.421, "beta": 120.88}, "sites": [["Sr", "2a", 0, 0, 0], ["Fe", "4i", 0.1758, 0, 0.5911], ["F", "4i", 0.0166, 0, 0.6858], ["F", "4i", 0.2759, 0, 0.3984], ["F", "4i", 0.3495, 0, 0.8787]], "relaxed_in": "r²SCAN+U (U = 2.5 eV on Fe)", "starting_structure": "a calculated one from the Alexandria database"}, "ground_state": {"method": "r²SCAN+U", "program": "dft", "energy_above_hull_meV_per_atom": 49, "band_gap_eV": 2.96, "magnetic_order": "antiferromagnetic"}, "run_times": {"this_property": ["HSE06 single point with band energies (18 atoms, 36 k-points, bands at 8 k-points, spin-polarised): 79 s on 16 vCPUs (AMD EPYC)."]}}